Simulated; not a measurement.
{"formula": "RhPtGe2", "space_group": "Pmc2_1", "property": "relaxed structure and formation energy", "method": {"name": "r²SCAN", "program": "our DFT code", "known_error": "On alloys and other crystals with few anions or none in our tests, it missed measured formation enthalpies by 0.05 eV per atom and volumes by 1.5% on average. Its competing phases and elements may have used any of our builds. Put on one zero, their energies agreed within 0.13 meV per atom in nine of ten, but about one magnetic run in fifty ended in another state."}, "notes": ["A learned potential took the relaxation's first steps, and DFT finished it. No distortion of lower symmetry was looked for, except any that an order of spins or orbitals brings, so the crystal may be unstable against one.", "The values with spin–orbit coupling rest on a further run, with no atom moved. All the others leave it out. In our tests on six compounds, our DFT code and VASP differed by 0.01 eV per atom on average in the coupling's effect on the formation energy.", "The hull is built from a list of measured and predicted phases of these elements, in the same method. Most of those were relaxed by a learned potential and then loosely by DFT, which in a few left the potential's cell as it was.", "In our tests the cohesive energies of 22 transition metals missed by 0.4 eV per atom on average, and a compound carries its elements' errors in proportion.", "The states at the Fermi level are averaged over about 0.1 eV.", "A label such as Ge1 counts that element's sites, in the structure's order.", "The formation energy is relative to fcc Rh, fcc Pt and diamond Ge."], "caution": "Some of these results are doubtful; see the notes after them.", "values": {"formation_energy_eV_per_atom": -0.565, "energy_above_hull_meV_per_atom": 0, "cohesive_energy_eV_per_atom": 5.28, "band_gap_eV": 0.0, "states_at_fermi_level_per_eV_per_atom": 0.16, "unenhanced_sommerfeld_coefficient_mJ_per_K2_per_mol_of_atoms": 0.38, "density_g_per_cm3": 11.7, "volume_Å3_per_atom": 15.73, "magnetic_order": "none", "formation_energy_with_spin_orbit_eV_per_atom": -0.548, "band_gap_with_spin_orbit_eV": 0.0, "states_at_fermi_level_with_spin_orbit_per_eV_per_atom": 0.16, "dimensions_of_bonding": 3, "is_polar": true, "nearest_neighbours_Å": {"Rh–Ge": 2.45, "Pt–Ge": 2.48}, "neighbours": {"Rh": "6 Ge at 2.45 to 2.58 Å, 2 Rh at 2.85 Å and 2 Pt at 3.06 Å", "Pt": "6 Ge at 2.48 to 2.71 Å, 2 Pt at 2.87 Å and 2 Rh at 3.06 Å", "Ge1": "2 Rh at 2.45 and 2.53 Å, 4 Pt (2 at 2.53 and 2 at 2.65 Å) and 2 Ge at 2.96 Å", "Ge2": "4 Rh (2 at 2.47 and 2 at 2.58 Å), 2 Pt at 2.48 and 2.71 Å and 2 Ge at 2.96 Å"}, "lowest_mixture_of_other_formulas": [{"formula": "Rh3PtGe4", "space_group": "Pm", "share_of_atoms": 0.5, "formation_energy_eV_per_atom": -0.572, "structure_is_from": "OQMD"}, {"formula": "RhPt3Ge4", "space_group": "Pm", "share_of_atoms": 0.5, "formation_energy_eV_per_atom": -0.525, "structure_is_from": "OQMD"}], "energy_above_that_mixture_meV_per_atom": -16}, "structure": {"cell": {"a": 3.622, "b": 6.237, "c": 5.572}, "sites": [["Rh", "2a", 0, 0.0494, 0], ["Pt", "2b", 0.5, 0.4456, 0.0022], ["Ge", "2a", 0, 0.3223, 0.6836], ["Ge", "2b", 0.5, 0.1566, 0.3068]], "relaxed_in": "r²SCAN", "before_relaxation": {"source": "a calculated one from the Open Quantum Materials Database", "space_group": "Pmc2_1", "cell": {"a": 3.585, "b": 6.316, "c": 5.671}, "sites": [["Rh", "2a", 0, 0.052, 0], ["Pt", "2b", 0.5, 0.4433, 0.0003], ["Ge", "2a", 0, 0.3207, 0.6814], ["Ge", "2b", 0.5, 0.1586, 0.3064]]}}, "notes_on_the_results": {"notes": ["Another structure of this formula, one from OQMD in space group P2_1/m, lies 5 meV per atom below the crystal, which counts as a tie, and has nearly the same volume.", "No lower state came from starting with parallel spins."]}, "run_times": {"relaxation_and_ground_state": ["The learned potential PET-MAD, first guess at the structure, which DFT may not use (8 atoms): 14 s on 4 vCPUs (AMD EPYC).", "Our DFT code, r²SCAN single point, 5 runs (8 atoms): from 16 s (72 k-points, spin-polarised) to 39 s (240 k-points, spin-polarised, light settings) on 4 vCPUs (Intel Xeon), summing to 2.2 min.", "Our DFT code, r²SCAN relaxation (8 atoms, 300 k-points, 6 steps): 7 s on 16 vCPUs (AMD EPYC).", "Our DFT code, r²SCAN single point with band energies (8 atoms, 360 k-points, bands at 305 k-points): 8 s on 16 vCPUs (AMD EPYC).", "Our DFT code, r²SCAN single point with density of states (8 atoms, 192 k-points, 1,536-point k-mesh for the density of states): 7 s on 16 vCPUs (AMD EPYC).", "Our DFT code, r²SCAN+SOC single point with density of states (8 atoms, 192 k-points, 1,536-point k-mesh for the density of states): 26 s on 16 vCPUs (AMD EPYC).", "Together these used 23 vCPU-minutes."]}}